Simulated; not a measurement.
{"formula": "LaAgSb2", "space_group": "P4/nmm", "property": "relaxed structure and ground state", "method": {"name": "r²SCAN", "program": "dft", "spin_orbit_shift_from": {"band gap": "r²SCAN+SOC", "formation energy": "r²SCAN+SOC"}, "in_general": "The crystal is relaxed with density functional theory in a plane-wave PAW code, using r²SCAN, a meta-GGA functional, with spin. DFT starts from a learned potential's guess (PET-MAD or PET-OMat) where that lies near the starting structure, and from the starting structure too where the guess goes far. A few collinear magnetic orders are tried wherever a moment survives, and the relaxation keeps the starting symmetry unless such an order lowers it. All this is at 0 K, for perfectly ordered crystals, without zero-point energy, spin–orbit coupling, a Hubbard U or long-range dispersion forces."}, "structure": {"origin_choice": 2, "cell": {"a": 4.404, "c": 11.087}, "sites": [["La", "2c", 0.25, 0.25, 0.2619], ["Ag", "2a", 0.75, 0.25, 0], ["Sb", "2b", 0.75, 0.25, 0.5], ["Sb", "2c", 0.25, 0.25, 0.8326]], "relaxed_in": "r²SCAN", "starting_structure": "a calculated one from the Materials Project", "before_relaxation": {"space_group": "P4/nmm", "origin_choice": 2, "cell": {"a": 4.403, "c": 11.067}, "sites": [["La", "2c", 0.25, 0.25, 0.263], ["Ag", "2a", 0.75, 0.25, 0], ["Sb", "2b", 0.75, 0.25, 0.5], ["Sb", "2c", 0.25, 0.25, 0.8333]]}}, "values": {"volume_Å3_per_atom": 26.88, "density_g_per_cm3": 7.57, "formation_energy_eV_per_atom": -0.852, "cohesive_energy_eV_per_atom": 3.82, "band_gap_eV": 0.0, "formation_energy_with_spin_orbit_eV_per_atom": -0.855, "band_gap_with_spin_orbit_eV": 0.0, "magnetic_order": "none"}, "notes_on_the_results": {"notes": ["Relaxed LaAgSb₂: space group P4/nmm, 8 atoms in the primitive cell, 26.88 Å³ per atom, 7.57 g/cm³", "Neighbours: La has 8 Sb (4 at 3.29 and 4 at 3.44 Å) and 4 Ag at 3.64 Å [distorted cuboctahedron]. Ag has 4 Sb at 2.88 Å, 4 Ag at 3.11 Å and 4 La at 3.64 Å. Sb1 has 4 Sb at 3.11 Å and 4 La at 3.44 Å. Sb2 has 4 Ag at 2.88 Å and 4 La at 3.29 Å.", "Formation energy: −0.852 eV per atom, from double hcp La (space group P6_3/mmc), fcc Ag (space group Fm-3m) and rhombohedral Sb (space group R-3m).", "Magnetism: no moments. No lower state came from starting with parallel spins.", "Band gap (r²SCAN): none, so it is a metal. Its electrons could fill whole bands, but these overlap the next by at least 0.77 eV. The density of states at the Fermi level, averaged over about 0.1 eV, is 0.17 per eV per atom.", "In r²SCAN it is a metal with spin–orbit coupling and without it. The coupling lowers the density of states at the Fermi level by 0.01 per eV per atom, to 0.16.", "In r²SCAN the coupling lowers the formation energy by 0.003 eV per atom, to −0.855."]}, "run_times": {"this_calculation": ["r²SCAN single point, 5 runs (8 atoms): from 5 s (144 k-points, light settings) to 9 s (384 k-points) on 4 vCPUs (AMD EPYC), summing to 38 s.", "r²SCAN relaxation (8 atoms, 196 k-points, 5 steps): 13 s on 4 vCPUs (AMD EPYC).", "r²SCAN relaxation (8 atoms, 384 k-points, 5 steps): 8 s on 16 vCPUs (AMD EPYC).", "r²SCAN single point with band energies (8 atoms, 200 k-points, bands at 121 k-points): 7 s on 16 vCPUs (AMD EPYC).", "r²SCAN single point with density of states (8 atoms, 147 k-points, 1,176-point k-mesh for the density of states): 11 s on 4 vCPUs (AMD EPYC).", "r²SCAN+SOC single point with density of states (8 atoms, 147 k-points, 1,176-point k-mesh for the density of states): 19 s on 16 vCPUs (AMD EPYC).", "Together these used 13 vCPU-minutes."]}}